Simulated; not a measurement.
{"formula": "NdAlGe", "space_group": "I4_1md", "property": "sound speeds, the Debye temperature, and rough estimates of the thermal conductivity", "method": {"name": "Christoffel's equation for sound, starting from the crystal as relaxed in r²SCAN+rVV10", "program": "dft", "run_in": "r²SCAN+rVV10", "by_quantity": ["Debye temperature, longitudinal speed of sound, transverse speed of sound: r²SCAN+rVV10, from the elastic constants"], "in_general": "The elastic constants, from strained cells in the ground state's own method, give the speeds and the Debye temperature. Cahill's model gives the conductivity of a glass, and Slack's formula a rough one for the crystal, with no scattering calculated and the anharmonicity guessed from Poisson's ratio. In our test on 51 measured crystals, with r²SCAN's elastic constants, Slack's was typically off by a factor of 2.6, either way. The ground state's own program gives the stresses. Our own scripts fit the elastic constants to them, and apply the published formulas.", "caveats": ["Our PAW files hold the 4f electrons of Nd in the core, as those of a trivalent ion, so its 4f moments and levels are left out unless a method treats that shell by name."]}, "values": {"longitudinal_sound_speed_of_a_polycrystal_in_km/s": 5.2, "shear_sound_speed_of_a_polycrystal_in_km/s": 3.14, "Debye_mean_of_the_sound_speeds_in_km/s": 3.46, "highest_sound_speed_in_any_direction_in_km/s": 5.58, "lowest_sound_speed_in_any_direction_in_km/s": 2.68, "acoustic_impedance_of_a_polycrystal_in_MRayl": 31.9, "Debye_temperature_from_the_elastic_constants_in_K": 367, "least_lattice_thermal_conductivity_at_300_K_by_Cahill's_model_in_W/(m_K)": 0.74, "lattice_thermal_conductivity_at_300_K_by_Slack's_formula_in_W/(m_K)": null}, "structure": {"cell": {"a": 4.25, "c": 14.639}, "sites": [["Nd", "4a", 0, 0, 0], ["Al", "4a", 0, 0, 0.4159], ["Ge", "4a", 0, 0, 0.5821]], "relaxed_in": "r²SCAN+rVV10", "starting_structure": "a calculated one from the Materials Project"}, "notes_on_the_results": {"notes": ["Sound, from the elastic constants by the DFT code's r²SCAN+rVV10: in a polycrystal 5.20 km/s lengthwise and 3.14 in shear, from a bulk modulus of 85.2 GPa, a shear modulus of 60.4 GPa and a density of 6.13 g/cm³. Its acoustic impedance is 31.9 MRayl.", "The three waves' speeds in km/s are 4.74, 3.48 and 3.25 along a; 5.58, 3.25 and 3.25 along c. Over all directions they range from 2.68 to 5.58.", "Debye temperature: 367 K, from a mean speed of 3.46 km/s, which is over the single crystal's directions and weights the slowest waves most.", "Cahill's model gives 0.74 W/(m K) at 300 K for the conductivity that its lattice would have as a glass, which is roughly the least that it could have.", "In r²SCAN+rVV10 it is a metal, whose electrons carry and scatter heat, so Slack's estimate is left out."]}, "run_times": {"this_calculation": ["r²SCAN+rVV10 relaxation in a fixed cell for the elastic constants, 4 runs (6 atoms, 16×16×16 k-mesh): from 47 s (3 steps) to 6.3 min (5 steps) on 16 vCPUs, summing to 9.8 min."]}}